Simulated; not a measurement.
{"formula": "CaGe(BO3)2", "space_group": "R-3", "property": "point defect", "of": {"defect": "F on O's site"}, "method": {"name": "r²SCAN supercell at one k-point, searched from several starting structures in PBEsol, corrected for its size, and set against HSE06's band edges", "program": "VASP 6.6.1, with our DFT code for the band edges and the permittivity, and pydefect 0.10.1 for the correction"}, "notes": ["Charges from +1 to −1 were calculated, in a supercell of 110 atoms whose images lie 10.8 Å apart. There, at one mean-value k-point, away from Γ, VASP relaxed ten defect structures with PBEsol, and then, with r²SCAN, the best at each charge that the defect held. A relaxation stops, often at its first step in the second functional, once it is predicted to gain under 4 meV more in the first or 8 meV in the second, and that gain is counted. One that runs out of steps may have up to 50 meV left. The size correction (after Kumagai and Oba) uses a static permittivity of 7.5 to 9.4 by axis.", "The remaining notes are on the crystal's structure and ground state.", "The gap in r²SCAN is typically 20 to 30% too narrow, by our tests."], "caution": "Some of these results are doubtful; see the notes after them.", "structure": {"cell": {"a": 4.708, "c": 15.637}, "sites": [["Ca", "3a", 0, 0, 0], ["Ge", "3b", 0, 0, 0.5], ["B", "6c", 0, 0, 0.2335], ["O", "18f", 0.0207, 0.4013, 0.9042]], "relaxed_in": "r²SCAN", "starting_structure": "a calculated one, made by putting other elements into a structure from the Materials Project or the Crystallography Open Database and relaxing it with the learned potential PET-OMat"}, "values": {"host_band_gap_eV": 6.7, "stable_charges": [1, -1], "transition_levels": [{"charges": "+1/-1", "above_valence_band_eV": 4.82, "below_conduction_band_eV": 1.88}], "formation_energy_with_fermi_level_at_valence_band_top_eV": {"+1": -2.07, "0": 2.97, "-1": 7.57}, "formation_energy_with_fermi_level_in_mid_gap_eV": 1.28, "growth_for_these_energies": {"favours_the_defect": "most", "chemical_potentials_from_elements_at_0_K_eV": {"F": -3.97, "O": -2.73}, "in_equilibrium_with": ["the phases into which the crystal would decompose, in its place", "elemental Ge", "solid GeO₂ from the Materials Project", "solid Ca₂B₆O₁₁ from the Materials Project", "solid Ca₁₀Ge₁₆B₆O₅₁ from the Materials Project", "solid CaF₂ from the Materials Project"]}, "capture_of_a_carrier": {"charge_before": -1, "captures": "hole", "zero_phonon_line_eV": 4.61, "relaxation_energy_eV": 1.74, "mean_phonon_energy_meV": 69, "huang_rhys_factor": 25.2, "classical_barrier_to_nonradiative_capture_eV": 1.18, "emission_peak_if_radiative_eV": 2.87, "emission_width_at_300_K_eV": 0.88}}, "ground_state": {"method": "r²SCAN", "program": "our DFT code", "energy_above_hull_meV_per_atom": 6, "magnetic_order": "none"}, "notes_on_the_results": {"notes": ["Aligned by the mean electrostatic potential, HSE06's valence-band top lies 0.87 eV below r²SCAN's, and its conduction-band bottom 0.34 eV above r²SCAN's, whose gap is 5.49 eV with the supercell's settings. Unless it is said below, a deep level stays put while those edges move, so its depth changes by that edge's shift.", "The level (+1/−1) takes more than one electron at once (negative U), and there the charge 0 lies 0.21 eV higher.", "At a charge of +1, it has 1 B at 1.44 Å, where O had 1 B at 1.38 Å and 1 Ge at 1.89 Å (of which 1 Ge is now 2.31 Å away). At a charge of −1, it has 1 B at 1.39 Å, where O had 1 B at 1.38 Å and 1 Ge at 1.89 Å (of which 1 Ge is now 2.73 Å away), and lies 0.9 Å off the site.", "These energies put the crystal 6 meV per atom above its competing phases of other formulas, which is within the functional's error, so it is taken as level with them, which narrows the chemical potentials' range or fixes them.", "At a charge of −1 the defect can capture a hole from the valence-band top, which frees 4.61 eV. The atoms then move, by 3.2 amu^½ Å in mass-weighted distance, and give 1.74 eV to phonons, so the emission peaks at 2.87 eV. Of that relaxation, 0.37 eV is the correction for the cell's size, mostly for the ions' polarisation beyond it. The motion and its forces are only those within the cell. By the forces that set off that motion, the phonons' mean energy is 69 meV, and so the Huang–Rhys factor is 25. That makes the band 0.82 eV wide at half its height in the cold, and 0.88 eV at 300 K. The two states' parabolas cross 1.2 eV up, which is the classical barrier to capture without light. Any error in HSE06's gap passes into these energies. This capture is at the level (0/−1), 4.61 eV above the valence-band top and 2.09 eV below the conduction-band bottom. That isn't among the levels above, since the state at a charge of 0 misses being stable by 0.21 eV where it comes nearest. In that state, with one unpaired electron and 47% of the atoms' spin on one Ge, it has 1 B at 1.39 Å, where O had 1 B at 1.38 Å and 1 Ge at 1.89 Å (of which 1 Ge is now 2.64 Å away), and lies 0.7 Å off the site. Stiff modes rule the phonons' mean energy, so the Huang–Rhys factor is a lower bound. The hole is taken from its band's edge, though by this method it first traps itself in this crystal, by 0.85 eV, which would lower the zero-phonon line by as much. In our tests in GaN, this method's emission peaks were 0.15 to 0.9 eV too low.", "F₂ and O₂ are taken as no richer than at 1000 K and 1 bar, and all else is at 0 K. With the Fermi level less than 2.07 eV above the valence-band top its energy is below zero, so it would form until it had pushed the Fermi level back.", "Only the nearest neighbours are listed, so longer bonds may be left out. HSE06 often makes so wide a gap too narrow, by a few tenths of an eV or, in the widest, by over 2 eV, so levels may lie further from one edge or both than is given, and one just inside the true gap may be missed. The edges' error also passes into the formation energies of charged states, and of those with a shallow or localised carrier."], "on_the_method": {"known_error": "Twenty donors' levels were 0.15 eV from measured ones on average, but the seven deeper than 0.1 eV were 0.4 off and the worst 1.4; formation energies were 0.5 eV off for Schottky and Frenkel pairs, nearly all in halides, and a like calculation of neutral oxygen vacancies was 0.8 eV off."}}, "run_times": {"this_property": ["Our DFT code, r²SCAN single point (10 atoms, 100 k-points): 3 s on 4 vCPUs (Intel Xeon 6975P-C).", "Our DFT code, HSE06 single point with band energies (10 atoms, 4×4×4 k-mesh, bands at 1 k-point): 20 s on 16 vCPUs (Intel Xeon).", "Our DFT code, r²SCAN single point with band energies (10 atoms, 196 k-points, bands at 4 k-points): 4 s on 4 vCPUs (AMD EPYC).", "Our DFT code, r²SCAN DFPT Γ-point phonons, permittivity and Born charges with their ground state (10 atoms, 100 k-points, further k-points of its own for the field's response): 17 s on 4 vCPUs (Intel Xeon 6975P-C).", "pydefect, finite-size charge corrections, 10 runs: 2 to 4 s each on 4 vCPUs (AMD EPYC), summing to 31 s.", "Its runs, timed or not, include those on the perfect crystal, and any on an element, but not those behind its hull of competing phases."]}}